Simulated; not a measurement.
{"formula": "MgCoTeO6", "space_group": "P-31c", "property": "relaxed structure and formation energy", "method": {"name": "r²SCAN+U (U = 2.3 eV on Co)", "program": "dft", "known_error": "On oxides and halides with a U in our tests, it missed measured formation enthalpies by 0.03 eV per atom and volumes by 1% on average. Its competing phases and elements may have used any of our builds. Put on one zero, their energies agreed within 0.13 meV per atom in nine of ten, but about one magnetic run in fifty ended in another state."}, "notes": ["A learned potential took the relaxation's first steps, and DFT finished it. No distortion of lower symmetry was looked for, except any that an order of spins or orbitals brings, so the crystal may be unstable against one.", "The values with spin–orbit coupling rest on a further run, with no atom moved and the spins started along c. All the others leave it out.", "The hull is built from a list of measured and predicted phases of these elements, in the same method. Most of those were relaxed by a learned potential and then loosely by DFT, which in a few left the potential's cell as it was.", "The energies of the metals with a U, and of O₂, F₂ and Cl₂, each have a shift that is fitted to measured formation enthalpies.", "The formation energy is relative to hcp Mg, Co's fitted energy, trigonal Te and O₂'s fitted energy.", "Our list of phases has no other structure of this formula, so none was compared.", "Its gap is called direct or indirect in the zone of the magnetic cell, which is twice as large as the crystal's primitive cell and folds its bands.", "In our tests on oxides, the gap in r²SCAN with a U missed measured ones by 0.5 eV on average, and was about as often too wide as too narrow.", "r²SCAN+U can choose the wrong magnetic order, or give one to a crystal that really has none."], "caution": "Some of these results are doubtful; see the notes after them.", "structure": {"cell": {"a": 4.929, "c": 9.02}, "sites": [["Mg", "2b", 0, 0, 0], ["Co", "2c", "1/3", "2/3", 0.25], ["Te", "2d", "2/3", "1/3", 0.25], ["O", "12i", 0.0084, 0.3584, 0.1358]], "relaxed_in": "r²SCAN+U (U = 2.3 eV on Co)", "before_relaxation": {"source": "a calculated one from the Alexandria database", "space_group": "P-31c", "cell": {"a": 4.984, "c": 9.158}, "sites": [["Mg", "2b", 0, 0, 0], ["Co", "2c", "1/3", "2/3", 0.25], ["Te", "2d", "2/3", "1/3", 0.25], ["O", "12i", 0.0096, 0.3598, 0.1357]]}}, "values": {"formation_energy_eV_per_atom": -1.542, "energy_above_hull_meV_per_atom": 46, "band_gap_eV": 1.43, "gap_is_direct": false, "least_direct_gap_eV": 1.46, "density_g_per_cm3": 5.37, "volume_Å3_per_atom": 10.54, "magnetic_order": "antiferromagnetic", "kind_of_order_is_decided_in_this_method": true, "net_moment_μB_per_formula_unit": 0.0, "formation_energy_with_spin_orbit_eV_per_atom": -1.535, "band_gap_with_spin_orbit_eV": 1.43, "dimensions_of_bonding": 3, "is_polar": false, "nearest_neighbours_Å": {"Co–O": 1.87, "Te–O": 1.92, "Mg–O": 2.13}, "neighbours": {"Mg": "6 O at 2.13 Å [MgO₆ octahedron]", "Co": "6 O at 1.87 Å [CoO₆ octahedron, angles 84 to 93°]", "Te": "6 O at 1.92 Å [TeO₆ octahedron, angles 81 to 94°]", "O": "1 Co at 1.87 Å, 1 Te at 1.92 Å and 1 Mg at 2.13 Å"}, "shortest_distances_of_other_pairs_Å": {"Mg–Co": 3.63}, "lowest_mixture_of_other_formulas": [{"formula": "MgTeO4", "space_group": "P2/c", "share_of_atoms": 0.667, "formation_energy_eV_per_atom": -1.873, "structure_is_from": "the Materials Project"}, {"formula": "Co3O4", "space_group": "Fd-3m", "share_of_atoms": 0.259, "formation_energy_eV_per_atom": -1.309, "structure_is_from": "the Materials Project"}, {"formula": "O2", "share_of_atoms": 0.074}], "energy_above_that_mixture_meV_per_atom": 46}, "notes_on_the_results": {"notes": ["Through its 6 O, Mg shares corners with 6 Co and 6 Te. Through its 6 O, Co shares edges with 3 Te, and corners with 6 Mg. Through its 6 O, Te shares edges with 3 Co, and corners with 6 Mg.", "Occupations of the d shells' natural orbitals, out of 1 for each spin, with U = 2.3 eV on Co: Co, majority 1.00, 0.99 × 2, 0.52 × 2 and minority 0.99 × 2, 0.42 × 2, 0.21.", "The electrons with a U may settle in several states, and this is the lowest that a search found in this cell."]}, "run_times": {"relaxation_and_ground_state": ["The learned potential PET-OMat, first guess at the structure, which DFT may not use (18 atoms): 12 s on 4 vCPUs (AMD EPYC).", "r²SCAN+U single point, 19 runs: from 7 s (18 atoms, 48 k-points, light settings) to 70 s (18 atoms, 108 k-points, spin-polarised, light settings) on 4 vCPUs (AMD EPYC), summing to 8.3 min.", "r²SCAN+U single point, 9 runs (spin-polarised): from 8 s (36 atoms, 32 k-points, light settings) to 46 s (36 atoms, 128 k-points) on 16 vCPUs (AMD EPYC), summing to 3.3 min.", "r²SCAN+U search for the lowest filling of the orbitals, 3 runs (spin-polarised, light settings): from 23 s (36 atoms, 12 k-points) to 7.2 min (18 atoms, 18 k-points) on 4 vCPUs (AMD EPYC), summing to 9.0 min.", "r²SCAN+U relaxation, 7 runs (spin-polarised): from 9 s (18 atoms, 75 k-points, 5 steps) to 83 s (36 atoms, 54 k-points, 7 steps) on 16 vCPUs (AMD EPYC), summing to 6.9 min.", "r²SCAN+U single point with band energies, 4 runs (36 atoms, spin-polarised): from 16 s (16 k-points, bands at 12 k-points) to 55 s (128 k-points, bands at 70 k-points) on 16 vCPUs (AMD EPYC), summing to 2.3 min.", "r²SCAN+U+SOC single point with band energies (36 atoms, 16 k-points, bands at 12 k-points): 3.8 min on 16 vCPUs (AMD EPYC).", "Together these used 5.5 vCPU-hours."]}}